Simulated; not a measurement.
{"formula": "Sr2Ir4InSn3", "space_group": "P-4m2", "property": "plasma frequency and Fermi velocity", "method": {"name": "r²SCAN", "program": "The DFT code and BoltzTraP2 26.3.1", "known_error": "In our tests on 28 metals, its plasma frequencies missed the measured ones by 13% in the median and were mostly too high, most of all in the magnets Fe and FeSn, at 1.7 and 2.6 times the measured."}, "notes": ["BoltzTraP2 interpolated the bands from 105 irreducible k-points. The sums over the Fermi surface are at 300 K, without spin–orbit coupling. The plasma frequency is Drude's, unscreened. All electrons are taken to have one mean free path λ, which isn't calculated. Correlations that make electrons heavier are left out."], "structure": {"cell": {"a": 4.483, "c": 11.048}, "sites": [["Sr", "2g", 0, 0.5, 0.2444], ["Ir", "1a", 0, 0, 0], ["Ir", "1b", 0.5, 0.5, 0], ["Ir", "2g", 0, 0.5, 0.6347], ["In", "1c", 0.5, 0.5, 0.5], ["Sn", "1d", 0, 0, 0.5], ["Sn", "2g", 0, 0.5, 0.8733]], "relaxed_in": "r²SCAN", "starting_structure": "a calculated one from the Alexandria database"}, "values": {"plasma_frequency_eV": 3.61, "rms_fermi_velocity_1e5_m_per_s": 5.06, "resistivity_times_mean_free_path_1e-16_ohm_m2": 19.9, "lowest_plasma_frequency_eV": 2.79, "highest_plasma_frequency_eV": 3.95, "resistivity_times_mean_free_path_along_best_axis_1e-16_ohm_m2": 16.3, "resistivity_times_mean_free_path_along_worst_axis_1e-16_ohm_m2": 35.3}, "ground_state": {"method": "r²SCAN", "program": "dft", "energy_above_hull_meV_per_atom": 0, "magnetic_order": "none"}, "notes_on_the_results": {"notes": ["The plasma frequency is 3.95 eV in the ab plane and 2.79 along c, with a root mean square of 3.61. On their own k-mesh, these sums have 0.43 states per eV and atom at the Fermi level.", "The resistivity times λ is 16.3 × 10⁻¹⁶ Ω m² in the ab plane and 35.3 along c, with a harmonic mean of 19.9."]}, "run_times": {"this_property": ["r²SCAN single point with band energies (10 atoms, 196 k-points, bands at 50 k-points): 37 s on 4 vCPUs (AMD EPYC).", "r²SCAN single point with band energies, 2 runs (10 atoms, 196 k-points): 15 s (bands at 105 k-points) and 39 s (bands at 320 k-points) on 16 vCPUs (AMD EPYC).", "BoltzTraP2, band interpolation and Boltzmann transport, 2 runs (10 atoms, 9 bands): 5 s (105 irreducible k-points) and 6 s (50 irreducible k-points) on 4 vCPUs (AMD EPYC).", "Together these used 18 vCPU-minutes."]}}